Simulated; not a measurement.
{"formula": "MnPt5Zn4", "space_group": "P4/mmm", "property": "electric field gradients and quadrupole couplings", "method": {"name": "r²SCAN", "program": "dft", "known_error": "These runs use the DFT code's usual PAW data, as the ground state did."}, "notes": ["The gradients are for atoms at rest. Vzz is the tensor's principal value of largest size. A coupling is the size of eQVzz/h, for the isotope's tabulated quadrupole moment Q (Stone, IAEA, INDC(NDS)-0833, 2021). A site's number counts its element's sites in the structure's order.", "Spin–orbit coupling is left out, which can move the gradients at and beside Pt. In our tests it moved some heavy elements' by next to nothing, and Bi's in Bi₂Se₃ by over half.", "The gradients are those of the magnetic state, whose order, uneven filling of the orbitals or slight distortion can give a site a gradient or an asymmetry that the structure's symmetry forbids. Where it makes a site's atoms differ, the largest is given. An NQR line leaves out the hyperfine field of that order, which would split it.", "The remaining notes are on the crystal's structure and ground state.", "r²SCAN can give a metal moments that are too large, or that the real one lacks, and can choose the wrong order."], "caution": "Some of these results are doubtful; see the notes after them.", "structure": {"cell": {"a": 2.852, "c": 17.546}, "sites": [["Mn", "1a", 0, 0, 0], ["Pt", "1d", 0.5, 0.5, 0.5], ["Pt", "2h", 0.5, 0.5, 0.1037], ["Pt", "2h", 0.5, 0.5, 0.3016], ["Zn", "2g", 0, 0, 0.2029], ["Zn", "2g", 0, 0, 0.4008]], "relaxed_in": "r²SCAN", "starting_structure": "a calculated one from the Alexandria database"}, "values": {"sites": {"Mn": {"Vzz_1e21_V_per_m2": -2.39, "asymmetry": 0.0, "isotope": "55Mn", "quadrupole_coupling_size_MHz": 19.0, "highest_NQR_line_MHz": 5.71}, "Pt1": {"Vzz_1e21_V_per_m2": 19.2, "asymmetry": 0.0, "Vzz_axis": "along c"}, "Pt2": {"Vzz_1e21_V_per_m2": 16.7, "asymmetry": 0.0, "Vzz_axis": "along c"}, "Pt3": {"Vzz_1e21_V_per_m2": 18.3, "asymmetry": 0.0, "Vzz_axis": "along c"}, "Zn1": {"Vzz_1e21_V_per_m2": -2.22, "asymmetry": 0.0, "isotope": "67Zn", "quadrupole_coupling_size_MHz": 6.56, "highest_NQR_line_MHz": 1.97}, "Zn2": {"Vzz_1e21_V_per_m2": -2.26, "asymmetry": 0.0, "isotope": "67Zn", "quadrupole_coupling_size_MHz": 6.67, "highest_NQR_line_MHz": 2.0}}}, "ground_state": {"method": "r²SCAN", "program": "dft", "energy_above_hull_meV_per_atom": 1, "magnetic_order": "antiferromagnetic"}, "notes_on_the_results": {"notes": ["By Löwdin's projections in the DFT code, Pt1's d orbitals hold 9.31 electrons, and dxy + dx²−y² − (dxz + dyz)/2 − dz² is −0.07, with z along the axis of Vzz; Pt2's d orbitals hold 9.23 electrons, and dxy + dx²−y² − (dxz + dyz)/2 − dz² is −0.06, with z along the axis of Vzz; Pt3's d orbitals hold 9.32 electrons, and dxy + dx²−y² − (dxz + dyz)/2 − dz² is −0.07, with z along the axis of Vzz. These counts move charge from anions to cations, so they compare only between sites with like neighbours, and to about 0.03 electron. A positive imbalance makes Vzz more positive, but uneven p orbitals, which aren't counted, often outweigh it.", "The gradient at Pt1, Pt2 and Pt3 is what is left of large parts that cancel.", "At Mn, Zn1 and Zn2, a coarser mesh of k-points may change the gradient by up to a quarter, or by 0.04 × 10²¹ V/m² where it is small.", "We haven't compared a gradient at Pt1, Pt2 and Pt3 with measurement, so the known error doesn't cover it."]}, "run_times": {"this_property": ["r²SCAN single point with electric field gradients (20 atoms, 648 k-points, spin-polarised): 67 s on 16 vCPUs (Intel Xeon).", "r²SCAN single point with electric field gradients on a coarser k-mesh as a check (20 atoms, 288 k-points, spin-polarised): 4.4 min on 4 vCPUs (Intel Xeon).", "r²SCAN single point (20 atoms, 288 k-points, spin-polarised): 36 s on 16 vCPUs (AMD EPYC).", "Together these used 45 vCPU-minutes."]}}